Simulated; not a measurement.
{"formula": "ZrO2", "space_group": "Pbca", "property": "relaxed structure and formation energy", "method": {"name": "r²SCAN", "program": "dft", "known_error": "On oxides and halides in our tests, it missed measured formation enthalpies by 0.07 eV per atom and volumes by 1% on average. Its competing phases and elements may have used any of our builds. Put on one zero, their energies agreed within 0.13 meV per atom in nine of ten, but about one magnetic run in fifty ended in another state."}, "notes": ["A learned potential took the relaxation's first steps, and DFT finished it. No distortion of lower symmetry was looked for, except any that an order of spins or orbitals brings, so the crystal may be unstable against one.", "The hull is built from a list of measured and predicted phases of these elements, in the same method. Most of those were relaxed by a learned potential and then loosely by DFT, which in a few left the potential's cell as it was.", "In our tests the cohesive energies of 22 transition metals missed by 0.4 eV per atom on average, and a compound carries its elements' errors in proportion.", "A label such as O1 counts that element's sites, in the structure's order.", "A crystal with this formula and space group has been made, but this one began from another, predicted structure, and needn't have the same arrangement of atoms.", "The formation energy is relative to ω-Zr (lower in r²SCAN than its usual form) and O₂ molecules.", "The gap in r²SCAN is typically 20 to 30% too narrow, by our tests."], "caution": "Some of these results are doubtful; see the notes after them.", "structure": {"cell": {"a": 5.552, "b": 9.986, "c": 5.778}, "sites": [["Zr", "8c", 0.1481, 0.1298, 0.0931], ["O", "8c", 0.0241, 0.732, 0.124], ["O", "8c", 0.1701, 0.5148, 0.3448]], "relaxed_in": "r²SCAN", "before_relaxation": {"source": "a calculated one from the Alexandria database", "space_group": "Pbca", "cell": {"a": 5.628, "b": 10.082, "c": 5.855}, "sites": [["Zr", "8c", 0.1474, 0.1298, 0.0947], ["O", "8c", 0.024, 0.7309, 0.1209], ["O", "8c", 0.171, 0.5146, 0.346]]}}, "values": {"formation_energy_eV_per_atom": -3.681, "energy_above_hull_meV_per_atom": 61, "cohesive_energy_eV_per_atom": 7.47, "band_gap_eV": 4.37, "gap_is_direct": true, "least_direct_gap_eV": 4.37, "density_g_per_cm3": 5.11, "volume_Å3_per_atom": 13.35, "magnetic_order": "none", "dimensions_of_bonding": 3, "is_polar": false, "nearest_neighbours_Å": {"Zr–O": 2.04}, "neighbours": {"Zr": "6 O at 2.04 to 2.15 Å [ZrO₆ octahedron, angles 76 to 111°]", "O1": "3 Zr (1 at 2.09, 1 at 2.10 and 1 at 2.15 Å)", "O2": "3 Zr (1 at 2.04, 1 at 2.11 and 1 at 2.14 Å)"}, "shortest_distances_of_other_pairs_Å": {"Zr–Zr": 3.25}, "lowest_mixture_of_other_formulas": [{"formula": "Zr7O13", "space_group": "P-1", "share_of_atoms": 0.952, "formation_energy_eV_per_atom": -3.545, "structure_is_by_analogy": true}, {"formula": "O2", "space_group": "C2/m", "share_of_atoms": 0.048, "formation_energy_eV_per_atom": -0.028, "structure_is_from": "the Materials Project"}], "energy_above_that_mixture_meV_per_atom": -304}, "measured": ["Measured on ZrO2 (P21/c): band gap 5.5 eV.", "Measured on ZrO2 (monoclinic, P21/c): cohesive energy 7.63 eV per atom (atomization enthalpy at 298 K, thermochemical cycle).", "Measured on ZrO2 (P21/c): cohesive energy 7.59 eV per atom (atomization enthalpy at 298 K, from measured heats, thermochemical cycle).", "Measured on ZrO2 (phase not stated): density 6.1 g/cm³ (structural zirconia ceramic).", "Measured on ZrO2 (monoclinic, P21/c): density 5.65 g/cm³.", "Measured on ZrO2 (phase not stated): density 5.9 g/cm³.", "Measured on ZrO2 (phase not stated): formation enthalpy -1097.5 kJ/mol, or -3.7916 eV/atom (298 K).", "Measured on ZrO2 (monoclinic, P21/c): formation enthalpy -1101 kJ/mol.", "Measured on ZrO2 (P21/c): formation enthalpy -1101 kJ/mol (at 298.15 K).", "Measured on ZrO2 (monoclinic, P21/c): smallest direct gap 5.3 eV (electron energy loss spectroscopy).", "Measured on ZrO2 (P21/c): volume 11.73 Å³/atom (298 K, diffraction).", "Measured on ZrO2 (P21/c): volume 11.88 Å³/atom (diffraction)."], "notes_on_the_results": {"notes": ["Through its 6 O, Zr shares edges with 3 Zr, and corners with 6 Zr (Zr–O–Zr 124 to 154°).", "The crystal lies 61 meV per atom above another structure of this formula, a measured one (COD 2300296) in space group P2_1/c. That structure has a formation energy of −3.742 eV per atom and 11.8 Å³ per atom, and is listed with 12 atoms in its primitive cell. On its own mesh of k-points, that structure's gap is 4.2 eV in r²SCAN.", "No moments survive from a start with parallel spins.", "The band gap is direct, at Γ."]}, "run_times": {"relaxation_and_ground_state": ["The learned potential PET-MAD, first guess at the structure, which DFT may not use (24 atoms): 13 s on 4 vCPUs (AMD EPYC).", "r²SCAN single point, 2 runs (24 atoms): 18 s (120 k-points) and 19 s (36 k-points, spin-polarised) on 4 vCPUs (AMD EPYC).", "r²SCAN relaxation (24 atoms, 36 k-points, 5 steps): 9 s on 16 vCPUs (AMD EPYC).", "r²SCAN single point with band energies (24 atoms, 36 k-points, bands at 66 k-points): 9 s on 16 vCPUs (AMD EPYC).", "r²SCAN single point with band energies (24 atoms, 36 k-points, bands at 4 k-points): 12 s on 4 vCPUs (AMD EPYC).", "Together these used 8.9 vCPU-minutes."]}}